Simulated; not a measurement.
{"formula": "Cr2(PO4)(P2O7)", "space_group": "C2/c", "property": "pair of antisites", "of": {"defect": "O and P on each other's sites", "ends_as": "another defect, in which an exchanged atom lies far from the site that it was given", "charge": 0}, "method": {"name": "r²SCAN+U (U = 1 eV on Cr) supercell, relaxed in a fixed cell", "program": "dft", "known_error": "It wasn't checked against measurement; in our tests larger cells changed it by up to 0.52 eV, and may change it by more where the two atoms aren't neighbours or leave their sites."}, "notes": ["Two nearby atoms of unlike elements, from among O and P, were exchanged in a ferromagnetic supercell of 96 atoms that repeats every 9.3 Å, and all atoms were relaxed in the fixed cell.", "This functional tends to spread electrons and holes that may really be localised, with a distortion and a deep level, and no starting structure was made to localise a single one.", "Only the neutral defect was calculated, though in a crystal with a gap a charged one may cost less.", "An element's sites are numbered in the order in which the structure lists them.", "The remaining notes are on the crystal's structure and ground state.", "In our tests on oxides, the gap in r²SCAN with a U missed measured ones by 0.5 eV on average, and was about as often too wide as too narrow.", "r²SCAN+U can choose the wrong magnetic order, or give one to a crystal that really has none."], "caution": "Some of these results are doubtful; see the notes after them.", "structure": {"cell": {"a": 11.436, "b": 8.37, "c": 8.713, "beta": 113.72}, "sites": [["Cr", "8f", 0.1259, 0.2392, 0.0391], ["P", "4e", 0, 0.0426, 0.25], ["P", "8f", 0.1097, 0.4364, 0.7099], ["O", "4e", 0, 0.4796, 0.25], ["O", "8f", 0.0446, 0.3232, 0.5652], ["O", "8f", 0.0769, 0.056, 0.9047], ["O", "8f", 0.0949, 0.1474, 0.2122], ["O", "8f", 0.1856, 0.4329, 0.1754], ["O", "8f", 0.1901, 0.3417, 0.8718]], "relaxed_in": "r²SCAN+U (U = 1 eV on Cr)", "starting_structure": "a calculated one from the Materials Project"}, "values": {"energy_to_exchange_two_nearby_atoms_eV": 7.33}, "ground_state": {"method": "r²SCAN+U", "program": "dft", "energy_above_hull_meV_per_atom": 12, "magnetic_order": "ferromagnetic", "kind_of_order_is_decided_in_this_method": false}, "notes_on_the_results": {"notes": ["The cheapest pair that stays exchanged is O5–P2 (1.50 Å), whose exchange takes 7.33 eV.", "The exchanged P ends 1.1 Å and the exchanged O ends 1.5 Å from the site that it was given, so the energy is that of what the swap turns into, and not of a plain pair of antisites. The distances that shorten by 0.4 Å or more, to under 3.6 Å, are 1 O–P from 2.53 to 1.55 Å, 1 O–P from 2.92 to 1.75 Å, 1 Cr–P from 3.62 to 2.75 Å, 1 P–P from 3.51 to 3.07 Å, 1 Cr–P from 4.45 to 3.60 Å, 1 Cr–O from 3.91 to 3.51 Å and 14 more, which may include new bonds. In all, 1 O and 1 P move by 1.1 to 1.5 Å.", "The crystal's gap in r²SCAN+U is 0.08 eV, and the swap leaves 0.7 electrons in the conduction band or near it, and 0.7 holes in the valence band or near it. In so small a cell, the swap's energy can lie 0.5 eV from a lone one's.", "With a U, electrons can settle in several states. Those beside the swap weren't fully searched, and no start moved an electron between atoms, so a lower state may have been missed.", "A learned potential (PET-OMat) finds that O5–P2 (1.50 Å) goes back, so DFT started that pair from the undistorted crystal. Also relaxed: O3–P1 (3.46 Å) from its first guess, 0.19 eV higher; O3–P1 (3.46 Å) from a pushed guess, 0.98 eV higher; O1–P1 (3.66 Å) from a pushed guess, 2.34 eV higher; O1–P1 (3.66 Å) from its first guess, 2.38 eV higher; O5–P1 (3.51 Å), 2.61 eV higher; O4–P2 (3.24 Å), 2.94 eV higher; O6–P2 (1.56 Å), 3.40 eV higher. O4–P1 (1.53 Å), O3–P1 (1.52 Å) and O2–P2 (1.51 Å) don't count, since on relaxing one of the two atoms goes back to its own site. But the exchange of O3–P1 (1.52 Å) then leaves another defect, with an atom of P 1.6 Å from the nearest P site. That takes only about 4.1 eV, on the relaxation's k-points and with no further check, so the crystal may disorder more easily than its swap suggests. Further pairs were relaxed only with that potential, which puts O1–P2 (1.60 Å), O3–P2 (3.74 Å), O5–P2 (3.76 Å) and 16 more higher, though it can misrank them. The relaxation kept any symmetry that the pair has, which may be all that stops its atoms from going back.", "The remaining notes are on the crystal's structure and ground state.", "The magnetic order is undecided, since the lowest states are too close to rank with confidence."]}, "run_times": {"this_property": ["The learned potential PET-OMat, relaxations of a supercell with an antisite pair, 2 runs (96 atoms): 6.8 min (9 defect positions) and 9.6 min (19 defect positions) on 16 vCPUs (AMD EPYC).", "r²SCAN+U relaxation in a fixed cell, 13 runs (96 atoms, 18 k-points, spin-polarised): from 3.1 min (8 steps) to 19 min (32 steps) on 16 vCPUs (AMD EPYC), summing to 2.0 h.", "r²SCAN+U single point, 2 runs (32 atoms, spin-polarised): 53 s (54 k-points) and 2.3 min (432 k-points) on 16 vCPUs.", "r²SCAN+U single point, 2 runs (96 atoms, 144 k-points, spin-polarised): 5.6 to 8.6 min each on 32 vCPUs (AMD EPYC).", "Together these used 44 vCPU-hours.", "Its runs, timed or not, include those on the perfect crystal."]}}